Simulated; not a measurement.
{"formula": "BaWO4", "space_group": "I4_1/a", "property": "a first look at the phonon spectrum and its stability", "method": {"name": "harmonic phonons in a learned potential, starting from the crystal as relaxed in r²SCAN", "program": "the learned potential PET-MAD", "settings": {"potential": "PET-MAD"}, "run_in": "PET-MAD", "by_quantity": ["standard entropy: PET-MAD, harmonic, on a structure that the potential relaxed and DFT didn't, at 298 K", "heat capacity: PET-MAD, harmonic, at constant volume, on a structure that the potential relaxed and DFT didn't, at 298 K", "highest phonon at Γ without LO–TO splitting: PET-MAD, harmonic, on a structure that the potential relaxed and DFT didn't"], "in_general": "The potential, and not DFT, relaxes the crystal. Force constants come from moving each atom in a supercell. A potential has no electric fields or spins, so the LO–TO splitting is missing. In PET-MAD, 14 of 217 non-magnetic crystals known at room temperature have imaginary modes, and nine in ten of the stable ones' entropies lie within 8% of measured ones (CRC Handbook; Robie and Hemingway, 1995). The potential gives the forces, and no DFT is run. Our own scripts relax the crystal, and find the force constants and frequencies at the calculated wavevectors. phonopy interpolates, and the scripts sum over its modes."}, "notes": ["Harmonic phonons in the learned potential PET-MAD, which learned r²SCAN, from moving each atom in a supercell at least 11 Å across. The potential itself relaxed the crystal, to 16.82 Å³ per atom, and every value here is for that structure, which DFT didn't relax. The potential has no electric fields, so a polar insulator's LO–TO splitting is missing, and the top of its spectrum may be too low.", "Dispersion: every mode's frequency in cm⁻¹ along three lines from Γ, in the reciprocal axes of the conventional cell, up to the wave that doubles the primitive cell. A point with * is interpolated."], "values": {"has_no_imaginary_phonon_by_a_learned_potential": true, "lowest_optical_phonon_at_Γ_(negative_if_imaginary)_by_a_learned_potential_in_cm⁻¹": 59, "highest_phonon_at_Γ_without_the_LO_shift_by_a_learned_potential_in_cm⁻¹": 925, "lowest_phonon_among_the_waves_that_double_the_cell_(negative_if_imaginary)_by_a_learned_potential_in_cm⁻¹": 42, "most_imaginary_phonon_(negative_or_0_if_there_is_none)_by_a_learned_potential_in_cm⁻¹": 0, "top_of_the_phonon_spectrum_by_a_learned_potential_in_cm⁻¹": 928, "mean_phonon_frequency_by_a_learned_potential_in_cm⁻¹": 328, "ratio_of_the_lowest_phonon_gap's_upper_edge_to_its_lower_(1_if_there_is_no_gap)_by_a_learned_potential": 1.27, "zero-point_energy_by_a_learned_potential_in_meV_per_atom": 61.0, "vibrational_entropy_at_298_K_by_a_learned_potential_in_J/(K·mol_of_atoms)": 26.8, "harmonic_heat_capacity_at_298_K_by_a_learned_potential_in_J/(K·mol_of_atoms)": 19.5}, "structure": {"origin_choice": 2, "cell": {"a": 5.644, "c": 12.687}, "sites": [["Ba", "4a", 0, 0.25, 0.125], ["W", "4b", 0, 0.25, 0.625], ["O", "16f", 0.125, 0.0196, 0.7036]], "relaxed_in": "r²SCAN", "starting_structure": "a calculated one from the Materials Project"}, "notes_on_the_results": {"notes": ["Stability: no mode is imaginary at the wavevectors that were calculated, and the interpolation finds none between them, though it can miss a weak instability to a uniform strain.", "At Γ the optical modes are at 59, 73 (×2), 99 (×2), 100 (×2), 114, 131, 133 (×2), 149, 188 (×2), 196, 252, 288 (×2), 311, 314, 329, 335 (×2), 362, 369, 774 (×2), 779, 784 (×2), 805, 915 and 925 cm⁻¹. The whole spectrum's top is 928 cm⁻¹.", "On the zone's boundary, where a wave doubles the cell, the lowest mode at each point is 42 cm⁻¹ at q = (0, 0, 1), 46 cm⁻¹ at q = (1/2, 0, 1/2) and 48 cm⁻¹ at q = (1/2, 1/2, 0). The softest has 49% of its kinetic energy on W, 30% on Ba and 21% on O, and moves the atoms mostly perpendicular to c. O moves furthest. Here q is in the reciprocal axes of the conventional cell.", "Branches, with each element's share of their kinetic energy: 18 from 0 to 198 cm⁻¹ (40% O, 33% Ba, 27% W); 10 from 252 to 369 cm⁻¹ (95% O); 6 from 771 to 861 cm⁻¹ (88% O, 12% W); 2 from 914 to 928 cm⁻¹ (100% O). The widest gap between them spans 402 cm⁻¹. The lowest gap runs from 198 to 252 cm⁻¹, and the frequency of its upper edge is 1.27 times that of its lower edge.", "The mean frequency is 328 cm⁻¹. By element it is 101 for Ba, 182 for W and 422 for O. At 298 K the root-mean-square displacement along one axis, averaged over all directions, is 0.096 Å for Ba, 0.094 Å for W and 0.125 Å for O.", "The zero-point energy is 61.0 meV per atom, and the vibrational free energy, with it, is 18 meV per atom at 298 K, −91 at 600 K and −292 at 1000 K. At 298 K the entropy is 26.8 and the heat capacity at constant volume 19.5 J/(K·mol of atoms), which is 78% of 3R. These leave out anharmonicity, thermal expansion and any part of the electrons or spins.", "Along (ζ, 0, 0), ζ = 0: 0 (×3), 59, 73 (×2), 99 (×2), 100 (×2), 114, 131, 133 (×2), 149, 188 (×2), 196, 252, 288 (×2), 311, 314, 329, 335 (×2), 362, 369, 774 (×2), 779, 784 (×2), 805, 915, 925; ζ = 1/2*: 47, 59, 60, 66, 78, 85, 85, 93, 106, 109, 116, 124, 147, 157, 164, 167, 178, 188, 269, 294, 295, 317, 317, 327, 339, 342, 349, 356, 775, 778, 782, 790, 802, 857, 917, 918; ζ = 1: 42 (×2), 59 (×2), 75 (×2), 85 (×2), 113 (×2), 120 (×2), 149 (×2), 160 (×2), 163 (×2), 293 (×2), 307 (×2), 324 (×2), 336 (×2), 364 (×2), 772 (×2), 786 (×2), 839 (×2), 921 (×2).", "Along (ζ, ζ, 0), ζ = 0: as above; ζ = 1/4*: 32, 40, 62, 67, 70, 77, 86, 95, 100, 105, 122, 130, 136, 154, 162, 174, 183, 198, 255, 287, 292, 318, 322, 326, 329, 338, 350, 369, 777, 780, 787, 788, 798, 821, 917, 920; ζ = 1/2: 48 (×2), 63 (×2), 79 (×2), 84 (×2), 105 (×2), 125 (×2), 144 (×2), 168 (×2), 186 (×2), 274 (×2), 306 (×2), 330 (×2), 338 (×2), 356 (×2), 781 (×2), 791 (×2), 821 (×2), 917 (×2).", "Along (0, 0, ζ), ζ = 0: as above; ζ = 1/2*: 27 (×2), 53, 65 (×2), 67, 91 (×2), 107 (×2), 119, 126, 139 (×2), 149, 179 (×2), 183, 275, 289 (×2), 317, 319, 325, 336 (×2), 362, 369, 773 (×2), 785 (×2), 810, 820, 914, 928; ζ = 1: 42 (×2), 59 (×2), 75 (×2), 85 (×2), 113 (×2), 120 (×2), 149 (×2), 160 (×2), 163 (×2), 293 (×2), 307 (×2), 324 (×2), 336 (×2), 364 (×2), 772 (×2), 786 (×2), 839 (×2), 921 (×2)."]}, "run_times": {"this_calculation": ["The learned potential PET-MAD, relaxation, and finite-displacement phonons in a supercell (96 atoms, 72 displacements): 32 s on 4 vCPUs (AMD EPYC).", "phonopy, phonon spectrum and thermal properties from given force constants (12 atoms): 2 s on 4 vCPUs (AMD EPYC).", "phonopy, phonon dispersion from given force constants (12 atoms): 1 s on 4 vCPUs (AMD EPYC).", "Together these used 2.3 vCPU-minutes."]}}